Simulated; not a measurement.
{"fragment": "CH3OH", "formula": "CH4O", "covered_by": "PhEt*, 2 in the cell, or 1.3 a nm²", "abbreviations": {"PhEt": "ethylbenzene, C8H10"}, "face": "Ru(0001)", "about": "Part of a network of reactions for the thermal atomic layer deposition of Ru on itself. The slab was cut from the crystal at rev-vdW-DF2's lattice (a = 2.711, c = 4.276 Å), and is 6.4 Å thick, with its lowest 50% of atoms held. In rev-vdW-DF2's tests of this slab with Cl, CO and an adatom, a finer k-mesh than the energies' moved an energy of adsorption by up to 0.01 eV (0.5%), a wider cell (where the site was the same) by 0.01 eV (0.6%), and more held layers by 0.07 eV (3.3%), where the percentages are of those energies' mean size.", "method": "Plane-wave PAW DFT in our DFT code. rev-vdW-DF2 made the structures and vibrations, from starts that learned potentials proposed, and r²SCAN+rVV10, optB88-vdW and RPBE are single points on those structures. optB88-vdW is close kin to rev-vdW-DF2, so their agreement shows little. RPBE has no dispersion, so it binds large fragments too weakly, to the slab and to each other. A star marks what is adsorbed. Energies are electronic, with no zero-point energy unless they say so. PET-MAD ran with D3 dispersion. The slab is Ru100, with its lowest 50 atoms held, in a cell of 1.59 nm² by 25 Å, with a dipole correction. Its k-mesh is 2×2 shifted for structures and 3×3 shifted for energies, which are extrapolated from a Gaussian smearing of 0.2 eV. Each energy had a search for lower electronic states. rev-vdW-DF2's also tested for a magnet, and the other methods have spin only where it found one. In a bond or a structure the slab's atoms are marked (s) and the layer's (l), and z is from the slab's highest atom under the layer alone. Atoms count as bonded within 1.22 times the sum of their covalent radii plus 0.1 Å, and hollows of different stacking aren't told apart. Wavenumbers are with the slab held still, so by the reduced mass the stretch of a bond to one of its atoms is too low, by up to about half where that atom is much the lighter. The layer is held still too, so the stretch of a heavy atom's bond to one of its light atoms can be several times too low. The layer's copies are spectators, and whatever the equation names is added to them. Every structure has that same count, which stay whole on the slab but are arranged anew, and its energy is taken against the layer alone, as its own search arranged it, which needn't be the lowest way. What is added can squeeze the spectators into the rest of a small cell, which can cost more than on a wide face at this coverage. Only a metal atom that is added, bare or in a complex, may bond to spectators, and not if one of its ligands is their like. Any other bond to one counts as another species, and so as another step. Whether such a layer would form, or last at a process's temperature, isn't tested here.", "the_layer_alone_in_rev-vdW-DF2": {"copies_by_their_bonds": {"C to 1 Ru (×5)": 2}}, "known_errors": ["Against 9 binding energies of H, O and small molecules on Ru, Rh and Ir, derived from measurements, the mean absolute error was 0.33 eV (29% of the mean size) in rev-vdW-DF2, 0.49 (43%) in r²SCAN+rVV10, 0.33 (29%) in optB88-vdW and 0.29 (25%) in RPBE. In rev-vdW-DF2, all of them were too strong. RPBE's error is mostly that of NH₃ and two alkanes, which it binds too weakly or not at all. In rev-vdW-DF2, 7 differences between them of over 0.2 eV (0.61 on average) were 25% off, and 100% had the right sign. So rev-vdW-DF2 missed our pass mark (0.2 eV and 25%, with differences under 50% off and 85% right in sign). Trends between faces are barely tested. No measured case had a halogen, a precursor or a large ligand, or was on Mo or a compound.", "That check is of clean faces. Among spectators only two values were checked, water's binding among O on Ru and CO's barrier to burning among O on Rh (with 0.44 of a layer, against the measured 0.5), and the mean absolute error was 0.18 eV (20% of the mean size) in rev-vdW-DF2, 0.33 (37%) in r²SCAN+rVV10, 0.18 (21%) in optB88-vdW and 0.27 (30%) in RPBE. These are too few for a pass.", "A lower arrangement may exist. A fragment that is no step's reactant has seldom had such a start.", "Of 161 random states and tops on covered faces, a search twice as long from another seed found one lower by over 0.1 eV for 29 (18%), by 1.12 eV at most, and only a higher one for 25. It found one for 1 of the 2 that had none.", "In 14 random cases with no spin in the narrower cells, VASP's r²SCAN+rVV10 gave the saddles' heights over their two ends within 0.008 eV of this program's on average (1.0% of their mean size), and 0.04 eV at worst."], "search": "The learned potential PET-MAD relaxed 73 starts, and then 32 changes to the lowest. Another learned potential relaxed the lowest again. DFT relaxed 4 of the proposed structures.", "reaction": "CH3OH(g) → CH3OH*", "its_energy_eV": {"covered": {"rev-vdW-DF2": -0.62, "r²SCAN+rVV10": -0.77, "optB88-vdW": -0.65, "RPBE": 0.03, "range": "0.80 eV, 155% of their mean size (0.15 eV without RPBE)", "signs": "too near zero to tell"}, "clean": {"rev-vdW-DF2": -0.76, "r²SCAN+rVV10": -0.92, "optB88-vdW": -0.78, "RPBE": -0.12}}, "rise_from_the_clean_face_eV": {"rev-vdW-DF2": 0.14, "r²SCAN+rVV10": 0.15, "optB88-vdW": 0.13, "RPBE": 0.15, "range": "0.02 eV, 14% of their mean size (0.02 eV without RPBE)", "signs": "agree"}, "in_rev-vdW-DF2": {"bonded": "O to 1 Ru", "bonded_on_the_clean_face": "O to 1 Ru", "bonds_to_the_slab_Å": {"O5–Ru(s)": [2.29]}, "own_bonds_Å": {"C1–H2": 1.1, "C1–H3": 1.1, "C1–H4": 1.1, "C1–O5": 1.45, "O5–H6": 0.98}, "bader_charge_e": -0.02, "bader_charges_e": {"C1": 0.44, "H2": 0.02, "H3": 0.01, "H4": 0.03, "O5": -1.06, "H6": 0.54}, "work_function_eV": {"the_layer_alone": 3.92, "with_it": 3.65}, "wavenumbers_cm-1": "57 69 90 171 189 253 502 953 1033 1124 1286 1401 1424 1434 2901 2980 3033 3441", "to_the_nearest_spectators_Å": ["H2–H(l) 3.76", "O5–H(l) 3.80"], "structure_Å": "C1 0.00 0.00 3.07; H2 -0.06 1.05 2.75; H3 0.32 -0.06 4.12; H4 -0.98 -0.47 2.95; O5 0.92 -0.75 2.25; H6 1.80 -0.33 2.27; Ru(s) 0.73 -0.73 -0.03; H(l) 0.73 4.71 2.36; H(l) 0.65 -4.53 2.52"}, "notes": ["Some of the clean face's values are from a cell of another width."], "run_times": ["a search for a fragment's layers with the learned potential PET-MAD (208 atoms): 3,954 s on 16 vCPUs (AMD EPYC).", "anneals by molecular dynamics, and relaxations with a learned potential, and not DFT (136 atoms): 114 s on one shared H100.", "relaxations with a learned potential, and not DFT, 2 runs (136 to 142 atoms): 2 s each on one shared H100.", "rev-vdW-DF2 relaxation of a slab in our DFT code, 8 runs (136 to 142 atoms): 252 to 1,353 s each on 16 vCPUs (AMD EPYC, Intel Xeon).", "rev-vdW-DF2 single point on a slab in our DFT code, with a search for lower electronic states, 3 runs (136 to 142 atoms): 80 to 1,169 s each on 16 vCPUs (AMD EPYC, Intel Xeon).", "a search for a fragment's poses with the learned potential PET-MAD (106 atoms): 218 s on 16 vCPUs (AMD EPYC).", "a search for a fragment's poses among spectators with the learned potential PET-MAD (142 atoms): 692 s on 16 vCPUs (Intel Xeon).", "r²SCAN+rVV10 single point on a slab in our DFT code, with a search for lower electronic states, 2 runs (136 to 142 atoms): 437 to 666 s each on 16 vCPUs (AMD EPYC, Intel Xeon).", "optB88-vdW single point on a slab in our DFT code, with a search for lower electronic states, 2 runs (136 to 142 atoms): 120 to 124 s each on 16 vCPUs (AMD EPYC).", "RPBE single point on a slab in our DFT code, with a search for lower electronic states, 2 runs (136 to 142 atoms): 109 to 142 s each on 16 vCPUs (AMD EPYC).", "rev-vdW-DF2 force constants of an adsorbate by finite differences in our DFT code (142 atoms): 1,769 s on 16 vCPUs (Intel Xeon)."]}